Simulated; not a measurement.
{"formula": "CsCoMnCl6", "space_group": "C2", "property": "effective masses", "method": {"name": "r²SCAN+U+rVV10 without spin–orbit coupling or phonons, as the bare bands' conductivity masses, averaged over each edge's carriers at 300 K", "program": "The DFT code and BoltzTraP2 26.3.1"}, "notes": ["A carrier's mass is the harmonic mean over directions.", "The distance to the next band is the least at one k-point, among the states within 0.1 eV of the edge.", "The moments are held in their order, which a real crystal may have lost at 300 K. Another order, even of nearly the same energy, can halve or double a heavy mass.", "Values are capped at 50 mₑ. A heavier mass is only rough, and the interpolation's noise can make it far too light.", "These masses can depend strongly on the U, and with the same U two codes differed by a quarter in one of our tests. Real carriers in such a crystal may hop as small polarons, which are left out.", "The remaining notes are on the crystal's structure and ground state.", "In our tests on five chlorides and bromides, the gap in r²SCAN with a U was up to 1.5 eV too narrow.", "r²SCAN+U+rVV10 can choose the wrong magnetic order, or give one to a crystal that really has none."], "caution": "Some of these results are doubtful; see the notes after them.", "values": {"electron_mass_mₑ": 10, "electron_masses_by_direction_mₑ": {"at 6° from the normal to the bc plane": 4.6, "at 6° from c": 22, "along b": 38}, "electron_density_of_states_mass_mₑ": 7.3, "effective_density_of_conduction_states_at_300_K_per_cm3": 4.9e+20, "distance_to_the_next_conduction_band_of_its_spin_eV": 2.27, "hole_mass_mₑ": 24, "hole_masses_by_direction_mₑ": {"at 12° from a": 16, "along b": 18, "at 12° from the normal to the ab plane": "over 50"}, "hole_density_of_states_mass_mₑ": 10, "effective_density_of_valence_states_at_300_K_per_cm3": 8e+20, "distance_to_the_next_valence_band_of_its_spin_eV": 0.27}, "structure": {"cell": {"a": 6.145, "b": 11.09, "c": 7.783, "beta": 92.09}, "sites": [["Cs", "2a", 0, 0, 0], ["Co", "2b", 0, 0.3426, 0.5], ["Mn", "2b", 0, 0.6662, 0.5], ["Cl", "4c", 0.1354, 0.4976, 0.3214], ["Cl", "4c", 0.308, 0.6807, 0.672], ["Cl", "4c", 0.1843, 0.808, 0.3142]], "relaxed_in": "r²SCAN+U+rVV10 (U = 2.3 eV on Co and 1.7 eV on Mn)", "starting_structure": "a calculated one from the Alexandria database"}, "ground_state": {"method": "r²SCAN+U+rVV10", "program": "dft", "energy_above_hull_meV_per_atom": 63, "magnetic_order": "antiferromagnetic", "kind_of_order_is_decided_in_this_method": false}, "notes_on_the_results": {"notes": ["Holes: 16.0 mₑ at 12° from a, 18.0 along b and 140 at 12° from the normal to the ab plane, with a harmonic mean of 24.0. Their density-of-states mass, with all bands and valleys, is 10.1 mₑ. At the edge's own wavevector, the next band of its spin lies 0.46 eV lower. Among the states within 0.1 eV of the edge, that vertical distance falls to about 0.27 eV.", "The gap of these bands, 0.66 eV, is well under HSE06's, 1.66, but HSE06 can overstate the gaps of such compounds, so either may be the nearer.", "The magnetic cell is twice as large as the crystal's primitive cell. That folds the bands, so the next band can be the same one, brought from another wavevector.", "The remaining notes are on the crystal's structure and ground state.", "The crystal's relaxation moved far from the starting structure.", "The magnetic order is undecided, since the lowest states are too close to rank with confidence.", "The gap depends on the order: in r²SCAN+U+rVV10 and on the same k-points, another state, with a net moment of 1.0 μB per formula unit, has a gap that is 0.05 eV narrower."], "on_the_method": {"known_error": "We have no test on magnets or on bands as narrow as its electrons' and holes', whose masses depend strongly on the functional and the U, and whose real carriers often hop as small polarons."}}, "run_times": {"this_property": ["r²SCAN+U+rVV10 single point with band energies, 4 runs (18 atoms, 80 k-points, spin-polarised): from 71 s (bands at 33 k-points) to 3.8 min (bands at 320 k-points) on 16 vCPUs (Intel Xeon), summing to 9.0 min.", "BoltzTraP2, band interpolation and Boltzmann transport (18 atoms, 10 bands, 102 irreducible k-points): 3 s on 4 vCPUs (AMD EPYC).", "Together these used 2.4 vCPU-hours."]}}